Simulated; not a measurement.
{"formula": "Tl2ZnCl4", "space_group": "P2_1/m", "property": "electric field gradients and quadrupole couplings", "method": {"name": "r²SCAN+rVV10", "program": "dft", "known_error": "In our tests on 74 crystals, 83 quadrupole couplings of various elements lay typically 10% from the measured ones, and within 25% four times in five, though small ones can be far off."}, "notes": ["The gradients are for atoms at rest. Vzz is the tensor's principal value of largest size. A coupling is the size of eQVzz/h, for the isotope's tabulated quadrupole moment Q (Stone, IAEA, INDC(NDS)-0833, 2021). A site's number counts its element's sites in the structure's order.", "Spin–orbit coupling is left out, which can move the gradients at and beside Tl. In our tests it moved some heavy elements' by next to nothing, and Bi's in Bi₂Se₃ by over half.", "We haven't compared a gradient at Tl1 and Tl2 with measurement, so the known error doesn't cover it.", "The remaining notes are on the crystal's structure and ground state.", "Without spin–orbit coupling, the gap in r²SCAN+rVV10 of a halide of Tl or Pb is typically about 10% too narrow.", "With spin–orbit coupling a gap in r²SCAN+rVV10 is usually too narrow, so it needn't be nearer the real one than the gap without."], "values": {"sites": {"Tl1": {"Vzz_1e21_V_per_m2": -2.85, "asymmetry": 0.12}, "Tl2": {"Vzz_1e21_V_per_m2": -8.23, "asymmetry": 0.69}, "Zn": {"Vzz_1e21_V_per_m2": -0.99, "asymmetry": 0.53, "isotope": "67Zn", "quadrupole_coupling_size_MHz": 2.92, "highest_NQR_line_MHz": 0.836}, "Cl1": {"Vzz_1e21_V_per_m2": 9.0, "asymmetry": 0.22, "Vzz_axis": "towards a neighbouring Zn", "isotope": "35Cl", "quadrupole_coupling_size_MHz": 17.8, "highest_NQR_line_MHz": 8.96}, "Cl2": {"Vzz_1e21_V_per_m2": 10.4, "asymmetry": 0.1, "Vzz_axis": "towards a neighbouring Zn", "isotope": "35Cl", "quadrupole_coupling_size_MHz": 20.6, "highest_NQR_line_MHz": 10.3}, "Cl3": {"Vzz_1e21_V_per_m2": 7.27, "asymmetry": 0.19, "Vzz_axis": "towards a neighbouring Zn", "isotope": "35Cl", "quadrupole_coupling_size_MHz": 14.4, "highest_NQR_line_MHz": 7.22}}}, "structure": {"cell": {"a": 6.57, "b": 6.9, "c": 9.131, "beta": 110.53}, "sites": [["Tl", "2e", 0.1862, 0.25, 0.4103], ["Tl", "2e", 0.3125, 0.25, 0.972], ["Zn", "2e", 0.6948, 0.25, 0.7762], ["Cl", "2e", 0.864, 0.25, 0.0409], ["Cl", "2e", 0.9316, 0.25, 0.6498], ["Cl", "4f", 0.4695, 0.5075, 0.7084]], "relaxed_in": "r²SCAN+rVV10", "starting_structure": "a calculated one from the Open Quantum Materials Database"}, "ground_state": {"method": "r²SCAN+rVV10", "program": "dft", "energy_above_hull_meV_per_atom": 0, "magnetic_order": "none"}, "notes_on_the_results": {"notes": ["By Löwdin's projections, Cl1's p orbital along the axis of Vzz holds 1.79 electrons, and the two across it 1.88 each on average; Cl2's p orbital along the axis of Vzz holds 1.77 electrons, and the two across it 1.89 each on average; Cl3's p orbital along the axis of Vzz holds 1.81 electrons, and the two across it 1.86 each on average. These counts move charge from anions to cations, so they compare only between sites with like neighbours, and to about 0.03 electron. In our tests an imbalance of under 0.2 electron followed the gradient poorly.", "The remaining notes are on the crystal's structure and ground state.", "The crystal's relaxation began in space group P2_1 with 14 atoms in the primitive cell, and ended within 0.03 Å of the higher symmetry of space group P2_1/m."]}, "run_times": {"this_property": ["r²SCAN+rVV10 single point with electric field gradients (14 atoms, 96 k-points): 22 s on 16 vCPUs (Intel Xeon).", "r²SCAN+rVV10 single point (14 atoms, 96 k-points): 21 s on 16 vCPUs (Intel Xeon).", "Together these used 11 vCPU-minutes."]}}